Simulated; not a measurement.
{"formula": "WS2", "space_group": "P6_3/mmc", "property": "core-level shift in X-ray photoemission", "of": {"line": "W 4f", "reference": "tungsten, in space group 229"}, "method": {"name": "r²SCAN without spin–orbit coupling, with a core electron taken out of one atom in a supercell of 54 atoms, and the valence electrons relaxed (ΔSCF). Our own script subtracts the reference crystal's result", "program": "VASP 6.6.1, with our DFT code and pydefect 0.10.1 for a charged supercell's images", "known_error": "In our tests on 31 lines of mostly covalent crystals with a gap and no oxygen or halogen, it missed the measured shifts by 0.3 eV on average, usually too high, and by about 0.9 in diamond, AlN and ZnS, while in ionic oxides most shifts were about 1 eV too high."}, "notes": ["The hole leaves the supercell charged. The screening part includes a correction of +0.15 eV for its periodic images, with the electrons' permittivity of 5.4 to 13.3 that our DFT code gives in r²SCAN.", "Counted from the valence band's top, as the known error's measurements of such crystals are too, a shift tells as much of that top as of the atom's charge. Counted from the Fermi level, as most spectra are, the line would lie higher by up to that top's real distance from the conduction band. The top is r²SCAN's, whose error differs between kinds of state, so a small shift between two crystals with unlike tops may be the functional's.", "A positive shift is a higher binding energy than the reference's. The initial-state part is from the level's depth in the ground state, and the screening part is positive where the hole is screened less well than in the reference. Satellites, vibrations and surfaces are left out.", "The level's depth is from the crystal's own cell, and the screening part from two runs of the supercell with the same settings, with the hole and without. There the hole's atom is a species of its own, and the others may have softer PAW files.", "The reference was calculated at its measured structure.", "The remaining notes are on the crystal's structure and ground state.", "The gap in r²SCAN+rVV10 is typically 20 to 30% too narrow, by our tests."], "values": {"binding_energy_from_the_valence_band_top_eV": 32.27, "binding_energy_shift_eV": 0.87, "initial_state_part_eV": 0.61, "screening_part_eV": 0.27, "counted_from": "the valence band's top", "reference_counted_from": "the Fermi level"}, "structure": {"cell": {"a": 3.17, "c": 12.492}, "sites": [["W", "2c", "1/3", "2/3", 0.25], ["S", "4f", "1/3", "2/3", 0.6249]], "relaxed_in": "r²SCAN+rVV10", "starting_structure": "a measured one from the Crystallography Open Database"}, "ground_state": {"method": "r²SCAN+rVV10", "program": "our DFT code", "energy_above_hull_meV_per_atom": 0, "magnetic_order": "none"}, "run_times": {"this_property": ["Our DFT code, r²SCAN DFPT permittivity and Born charges with their ground state (6 atoms, 363 k-points, 363-point k-mesh for the density and further k-points of its own for the field's response): 8 s on 16 vCPUs (AMD EPYC).", "pydefect, image-charge correction: 2 s on 4 vCPUs (AMD EPYC).", "Its runs, timed or not, include those on its reference."]}}